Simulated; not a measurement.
{"formula": "PdPt2Cu", "space_group": "P4/mmm", "property": "plasma frequency and Fermi velocity", "method": {"name": "r²SCAN", "program": "The DFT code and BoltzTraP2 26.3.1", "known_error": "In our tests on 28 metals, its plasma frequencies missed the measured ones by 13% in the median and were mostly too high, most of all in the magnets Fe and FeSn, at 1.7 and 2.6 times the measured."}, "notes": ["BoltzTraP2 interpolated the bands from 2115 irreducible k-points. The sums over the Fermi surface are at 300 K, without spin–orbit coupling. The plasma frequency is Drude's, unscreened. All electrons are taken to have one mean free path λ, which isn't calculated. Correlations that make electrons heavier are left out.", "These are the figures of the magnetic order that is given, and can change much with that order."], "caution": "The crystal's structure or ground state is in some doubt; see the notes after the results.", "values": {"plasma_frequency_eV": 6.74, "rms_fermi_velocity_1e5_m_per_s": 4.19, "resistivity_times_mean_free_path_1e-16_ohm_m2": 5.66, "lowest_plasma_frequency_eV": 5.95, "highest_plasma_frequency_eV": 7.1, "resistivity_times_mean_free_path_along_best_axis_1e-16_ohm_m2": 5.16, "resistivity_times_mean_free_path_along_worst_axis_1e-16_ohm_m2": 7.05, "spin_polarisation_of_current_percent": 2}, "structure": {"cell": {"a": 2.742, "c": 7.598}, "sites": [["Pd", "1a", 0, 0, 0], ["Pt", "2h", 0.5, 0.5, 0.2642], ["Cu", "1b", 0, 0, 0.5]], "relaxed_in": "r²SCAN", "starting_structure": "a calculated one, made by putting other elements into a structure from the Materials Project or the Crystallography Open Database and relaxing it with the learned potential PET-OMat"}, "ground_state": {"method": "r²SCAN", "program": "dft", "energy_above_hull_meV_per_atom": 28, "magnetic_order": "ferromagnetic", "kind_of_order_is_decided_in_this_method": false}, "notes_on_the_results": {"notes": ["The plasma frequency is 7.10 eV in the ab plane and 5.95 along c, with a root mean square of 6.74.", "The resistivity times λ is 5.16 × 10⁻¹⁶ Ω m² in the ab plane and 7.05 along c, with a harmonic mean of 5.66.", "The mean plasma frequency is 4.82 eV for the majority spin and 4.71 eV for the minority spin, which add in squares. In these sums the two spins have 0.58 and 0.84 states per eV and atom, with root-mean-square velocities of 4.69 and 3.81 × 10⁵ m/s. With one relaxation time, the current's spin polarisation is 2%, in favour of the majority spin.", "The remaining notes are on the crystal's structure and ground state.", "Another structure of this formula, one built by analogy with a form of LiPdPt₂, in space group Imma, lies 28 meV per atom below the crystal.", "The magnetic order is undecided, since the lowest states are too close to rank with confidence. DFT often gives a metal weak moments that the real one lacks, so this one's may not be real.", "The moments vanish in a run with spin–orbit coupling, so the magnetic order that is given may exist only without it."]}, "run_times": {"this_property": ["r²SCAN single point with band energies (4 atoms, 3,468 k-points, bands at 140 k-points, spin-polarised): 37 s on 4 vCPUs (AMD EPYC).", "r²SCAN single point with band energies, 8 runs (4 atoms, 3,468 k-points, spin-polarised): from 11 s (bands at 705 k-points) to 19 s (bands at 320 k-points) on 16 vCPUs (AMD EPYC), summing to 2.0 min.", "BoltzTraP2, band interpolation and Boltzmann transport, 4 runs (4 atoms, 20 bands): from 29 s (819 irreducible k-points) to 60 s (2,115 irreducible k-points) on 4 vCPUs (AMD EPYC), summing to 2.5 min.", "Together these used 45 vCPU-minutes."]}}